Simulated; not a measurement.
{"formula": "Y3Ga3Al2", "space_group": "Cmcm", "property": "orbital make-up of the electronic states", "method": {"name": "r²SCAN, with Löwdin's projections of the states", "program": "our DFT code", "known_error": "In our tests on 61 crystals, our DFT code and VASP agreed within 0.05 eV on a centre and 1 point on a share nine times in ten, but another choice of orbitals often changes a share by 10 to 60% of itself, and typically moves a centre by 0.1 eV, or by 0.3 for an early metal's d and 0.7 for a metal's p."}, "notes": ["Our DFT code projects the states on free atoms' orbitals, made orthogonal by Löwdin's method, and our own script averages over energy, so counts and shares are approximate.", "A shell's centre is the mean energy of the middle 80% of its filled states, over all its element's atoms, and its marks are the means around their 10% and 90% points. Its count includes its share of the bonds, so a formally empty shell has one too.", "Energies are from the Fermi level, and states are counted down to −17 eV. A shell may have gaps between its marks, so its centre is a mean and needn't be a level. Weight in a distant band can pull a mark far out, and the centre too.", "Densities of states are of both spins, and are converged to about 5%, except beside narrow peaks and in dips. Those at the Fermi level are averaged over about 0.1 eV, so beside a steep edge they take in its tail.", "The rest of the states lies in shells that aren't named, such as most elements' outer s, or in no orbital, as between the atoms. Most metals' empty p shells aren't projected on, so their neighbours' counts and shares take in part of that weight.", "The d shell of Y is wide enough to take in part of the neighbours' states, so its weight in the filled states and at the Fermi level can be too high."], "caution": "The crystal's structure or ground state is in some doubt; see the notes after the results.", "structure": {"cell": {"a": 4.298, "b": 10.946, "c": 14.471}, "sites": [["Y", "4c", 0, 0.1411, 0.25], ["Y", "8f", 0, 0.4268, 0.1147], ["Ga", "4c", 0, 0.8502, 0.25], ["Ga", "8f", 0, 0.1104, 0.0406], ["Al", "8f", 0, 0.2809, 0.5956]], "relaxed_in": "r²SCAN", "starting_structure": "a calculated one from the Alexandria database"}, "values": {"filled_shells": {"Y 4d": {"electrons_per_atom": 2.1, "centre_eV": -1.96, "lower_mark_eV": -6.2, "upper_mark_eV": -0.3}, "Ga 4s": {"electrons_per_atom": 1.1, "centre_eV": -6.75, "lower_mark_eV": -9.0, "upper_mark_eV": -2.8}, "Ga 4p": {"electrons_per_atom": 2.4, "centre_eV": -2.63, "lower_mark_eV": -6.2, "upper_mark_eV": -0.8}, "Al 3p": {"electrons_per_atom": 2.1, "centre_eV": -3.3, "lower_mark_eV": -7.6, "upper_mark_eV": -0.9}}, "states_at_the_fermi_level_per_eV_per_atom": 0.5, "mean_states_per_eV_per_atom_in_ranges_from_the_fermi_level": {"−1.5 to 0 eV": 0.52, "−0.3 to 0 eV": 0.47, "0 to 0.3 eV": 0.53, "0 to 1.5 eV": 0.46}, "shares_at_the_fermi_level_percent": {"Y 4d": 63, "Ga 4p": 18, "Al 3p": 11, "Ga 4s": 2, "the rest": 6}, "states_at_the_fermi_level_per_eV_per_atom_of_its_element": {"Y 4d": 0.84, "Ga 4s": 0.031, "Ga 4p": 0.24, "Al 3p": 0.22}}, "ground_state": {"method": "r²SCAN", "program": "our DFT code", "energy_above_hull_meV_per_atom": 24, "magnetic_order": "ferromagnetic", "kind_of_order_is_decided_in_this_method": false}, "notes_on_the_results": {"notes": ["Within 1.5 eV of the Fermi level the density of states, per eV and atom and averaged over about 0.1 eV, is highest (0.79) at the lower end of that range. Within 1.5 eV of the Fermi level it is lowest (0.30) at +1.10 eV.", "The remaining notes are on the crystal's structure and ground state.", "The magnetic order is undecided, since the lowest states are too close to rank with confidence. DFT often gives a metal weak moments that the real one lacks, so this one's may not be real."]}, "run_times": {"this_property": ["Our DFT code, r²SCAN single point with density of states, 2 runs (16 atoms, 243 k-points, 1,280-point k-mesh for the density of states, spin-polarised): 2.1 to 2.2 min each on 16 vCPUs (AMD EPYC)."]}}